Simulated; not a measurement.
{"formula": "Co2AlSi2", "space_group": "P-3m1", "property": "electric field gradients and quadrupole couplings", "method": {"name": "r²SCAN", "program": "dft", "known_error": "In our tests on 74 crystals, 83 quadrupole couplings of various elements lay typically 10% from the measured ones, and within 25% four times in five, though small ones can be far off."}, "notes": ["The gradients are for atoms at rest. Vzz is the tensor's principal value of largest size. A coupling is the size of eQVzz/h, for the isotope's tabulated quadrupole moment Q (Stone, IAEA, INDC(NDS)-0833, 2021).", "The remaining notes are on the crystal's structure and ground state.", "A real form can lie above another if it is made at high pressure or temperature. DFT can also misrank two forms, as r²SCAN puts rutile above anatase, and hcp Co above bcc.", "r²SCAN puts the magnetic metals Cr, Fe and Co too low in energy beside many of their compounds, so one that has been made can seem unstable, most of all where that element is among its competing phases."], "caution": "Some of these results are doubtful; see the notes after them.", "structure": {"cell": {"a": 3.894, "c": 4.583}, "sites": [["Co", "2d", "1/3", "2/3", 0.1618], ["Al", "1a", 0, 0, 0], ["Si", "2d", "1/3", "2/3", 0.6519]], "relaxed_in": "r²SCAN", "starting_structure": "a calculated one from the Materials Project"}, "values": {"sites": {"Co": {"Vzz_1e21_V_per_m2": 0.81, "asymmetry": 0.0, "isotope": "59Co", "quadrupole_coupling_size_MHz": 8.19, "highest_NQR_line_MHz": 1.75}, "Al": {"Vzz_1e21_V_per_m2": 4.17, "asymmetry": 0.0, "Vzz_axis": "along c", "isotope": "27Al", "quadrupole_coupling_size_MHz": 14.8, "highest_NQR_line_MHz": 4.43}, "Si": {"Vzz_1e21_V_per_m2": -4.29, "asymmetry": 0.0}}}, "ground_state": {"method": "r²SCAN", "program": "dft", "energy_above_hull_meV_per_atom": 31, "magnetic_order": "none"}, "notes_on_the_results": {"notes": ["By Löwdin's projections, Al's p orbital along the axis of Vzz holds 0.62 electrons, and the two across it 0.83 each on average. These counts move charge from anions to cations, so they compare only between sites with like neighbours, and to about 0.03 electron. They can explain a change of tens of percent in a gradient, but no smaller one.", "At Co and Si, a coarser mesh of k-points may change the gradient by up to a quarter, or by 0.04 × 10²¹ V/m² where it is small.", "The remaining notes are on the crystal's structure and ground state.", "The crystal lies 31 meV per atom above another structure of this formula, one from our own calculations in space group P3m1."]}, "run_times": {"this_property": ["r²SCAN single point with electric field gradients (5 atoms, 7,776 k-points): 8 s on 16 vCPUs (AMD EPYC).", "r²SCAN single point with electric field gradients (5 atoms, 3,584 k-points): 22 s on 4 vCPUs (Intel Xeon).", "r²SCAN single point (5 atoms, 1,859 k-points): 16 s on 4 vCPUs (Intel Xeon).", "Together these used 4.7 vCPU-minutes."]}}